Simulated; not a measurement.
{"material": "amorphous SiO₂/largely crystalline HfO₂ with an oxide layer of 75% Nb and 25% Ba", "family": "dipole layers between amorphous silica and largely crystalline hafnia", "design": {"dopant": "Nb", "codopant": "Ba", "share": 25}, "added_cations_1e14_per_cm2": {"Ba": 1.81, "Nb": 5.44}, "method": "Learned potentials made this structure. NEP89 quenched the two films, and PET-MAD relaxed them, and then, with every mass set to 25 u, melted the middle of the stack at 5000 K, held it at 3200 K for 4.5 ps, cooled it to 1400 K in 9 ps and then to 100 K, and relaxed it. r²SCAN at 500 eV (PAW, Γ point, dipole correction) then relaxed it for up to 12 steps, towards 0.12 eV/Å. Atoms tagged 0 stayed where the potentials put them, and those tagged 2 moved as one body. The undoped stacks' and crystalline oxides' values were calculated beforehand in the DFT code, with the same PAW files. A threshold shift is the vacuum step of a blank, which is the same stack with a layer of HfO₂, less this stack's.", "check_against_measurements": "This method missed its check: for six elements, differences between mean shifts were 0.32 V off, where 0.25 was allowed and predicting no change gives 0.44. That supports a large change's direction, and not its size. The other quantities are unchecked. No measured shift was compared for Ba. No measured shift was compared for Nb.", "limits": "There is no silicon channel, gate metal or fixed charge, and the layer was put at the interface by hand. The potentials have no explicit long-range electrostatics. PET-MAD's energies favour large dipoles more than r²SCAN's do, so it probably exaggerates differences between layers. The slab's free faces can set its gap. The melt's height is fixed by an assumed volume for each oxide, which the added thickness mostly repeats.", "note": "This is one small glass. Its step scatters from glass to glass by 0.6 to 1.2 V, depending on the layer, so only the mean of many is a prediction. A state's shares are as the DFT code divides it among the atoms, and another division would give other shares.", "zero_of_the_shifts": "The blank only adds HfO₂ to HfO₂, which should shift nothing, yet its vacuum step lies 0.26 ± 0.05 V from that of the stack with no layer, for an unknown cause. So the zero of these shifts is unsure by about that much, and those from the blank were mostly more negative than the measured ones.", "threshold_shift_of_all_cells_V": {"mean": -0.672, "standard_error": 0.066, "cells": 127, "mean_from_the_stack_with_no_layer": -0.406}, "r2SCAN": {"vacuum_step_hafnia_less_silica_eV": -1.935, "slab_gap_eV": 2.918, "highest_filled_state_shares": {"Si": 0.05, "O": 0.94, "Hf": 0.0, "Nb": 0.0, "Ba": 0.01}, "lowest_empty_state_shares": {"Si": 0.0, "O": 0.31, "Hf": 0.06, "Nb": 0.62, "Ba": 0.0}, "threshold_shift_V": 0.395, "largest_force_left_eV_per_angstrom": 0.759, "dopants": {"Ba": {"effective_coordination_number": 5.7, "oxygen_bond_angstrom": 2.727, "share_of_its_oxygens_on_Si": 0.55, "share_of_its_oxygens_on_Hf": 0.36}, "Nb": {"effective_coordination_number": 4.66, "oxygen_bond_angstrom": 1.913, "share_of_its_oxygens_on_Si": 0.22, "share_of_its_oxygens_on_Hf": 0.52}}, "Si_O_Si_bridges": 45, "oxygens_on_one_Si": 7, "O_O_bonds": 0}, "structure_from_the_learned_potentials": {"cell_angstrom": [10.5, 10.5, 30.0], "elements": "Si O Si O O O O Si Si Si O Si Si O O O O O Si O O O Si Si O O Si O O Si Si O Si O O O O O Si O O Si O O O O O Si Si O O O O Si Si O O O O O O Si Si O O O O Si O Si O O O Hf Hf O Hf Hf O Hf Hf O O O O O O O O O Hf Hf Hf O O O O O O O Hf Hf Hf Hf O O O O Hf O O O Hf O O Hf O O O O O Hf O O O O O Hf O O O O Hf O Hf Hf Hf Hf O O O O O Hf O Nb O Nb O Nb O Ba O O Nb O O O O O O O O Nb Nb O O O Ba", "tags": "1111100100001101100111010101011000010011100001010010110000011100101110112221112112112111112221111212111212121111121222121121221211121111121112211111111111111111111111111", "positions_angstrom": [[7.528, 6.932, 9.838], [7.191, 6.687, 13.755], [7.834, 5.987, 15.173], [4.517, 9.407, 11.468], [7.026, 0.822, 9.459], [4.228, 0.771, 6.02], [3.615, 0.023, 8.375], [10.369, 6.195, 10.205], [8.544, 1.323, 6.136], [1.654, 8.799, 6.64], [7.317, 7.693, 6.117], [6.32, 3.353, 6.172], [7.365, 3.708, 13.478], [7.139, 3.438, 9.975], [10.498, 6.438, 8.561], [7.137, 5.903, 11.076], [9.575, 4.748, 10.115], [3.289, 8.769, 6.471], [4.272, 9.977, 6.99], [6.485, 8.165, 10.127], [1.827, 0.71, 10.076], [8.456, 3.817, 12.325], [1.027, 1.058, 5.852], [6.256, 2.279, 9.231], [3.034, 5.487, 8.037], [4.682, 2.426, 9.794], [7.544, 6.204, 6.76], [6.901, 2.194, 13.746], [8.376, 9.32, 8.0], [3.361, 3.35, 10.155], [8.58, 3.646, 10.71], [3.107, 3.1, 7.146], [0.102, 6.146, 6.982], [7.594, 2.522, 5.588], [7.888, 10.376, 5.72], [0.412, 1.114, 12.17], [9.104, 5.886, 6.453], [1.35, 9.315, 8.182], [1.86, 1.357, 11.541], [9.579, 10.361, 10.084], [5.135, 7.058, 12.157], [2.081, 4.222, 7.682], [1.308, 1.248, 7.457], [0.946, 4.78, 6.674], [2.177, 1.953, 5.073], [1.644, 6.228, 10.36], [8.712, 1.345, 7.781], [5.013, 8.032, 10.814], [7.343, 9.203, 6.72], [6.665, 4.953, 6.18], [10.498, 6.301, 11.983], [1.139, 9.95, 5.593], [2.207, 3.988, 19.018], [3.088, 6.04, 9.591], [8.544, 0.18, 8.904], [5.803, 9.532, 7.112], [6.145, 2.661, 7.651], [0.892, 7.412, 6.332], [7.179, 6.339, 8.339], [9.328, 2.243, 10.539], [1.994, 3.526, 9.192], [9.465, 0.891, 11.41], [2.012, 0.276, 8.568], [4.918, 3.121, 5.335], [9.048, 7.329, 10.258], [10.025, 1.533, 5.491], [2.605, 2.78, 11.487], [6.328, 6.035, 12.48], [3.892, 4.863, 10.403], [3.613, 2.255, 5.846], [3.974, 7.39, 9.745], [8.461, 0.263, 12.421], [1.958, 9.519, 23.078], [8.964, 7.848, 24.208], [0.225, 5.411, 22.6], [2.105, 9.514, 19.365], [8.987, 2.549, 22.041], [7.05, 5.556, 18.514], [8.974, 4.422, 23.105], [3.663, 5.397, 18.478], [5.497, 7.707, 20.435], [7.215, 6.603, 24.336], [5.56, 9.658, 19.292], [5.547, 1.698, 20.008], [5.462, 1.456, 23.782], [5.758, 1.461, 16.26], [0.913, 0.481, 17.591], [3.726, 6.107, 20.606], [8.436, 7.096, 18.661], [7.402, 1.244, 18.166], [3.705, 0.12, 23.615], [7.206, 0.12, 23.626], [5.462, 7.856, 24.201], [1.719, 2.663, 15.903], [3.713, 3.46, 21.591], [7.25, 0.977, 21.82], [6.944, 6.233, 16.495], [3.717, 9.042, 24.918], [8.972, 1.731, 20.08], [8.965, 1.452, 23.798], [0.388, 0.036, 19.808], [0.405, 4.906, 19.139], [3.788, 0.104, 19.87], [3.725, 5.414, 22.598], [0.919, 5.066, 14.631], [1.964, 1.456, 23.78], [0.252, 3.548, 21.393], [1.953, 6.949, 22.401], [5.477, 2.502, 18.061], [3.723, 0.926, 21.759], [7.239, 8.786, 20.91], [0.02, 2.903, 18.116], [1.98, 2.474, 21.918], [5.475, 4.428, 23.095], [2.478, 9.752, 14.892], [0.204, 0.118, 23.625], [5.455, 6.948, 22.396], [3.714, 6.601, 24.339], [5.306, 6.814, 18.595], [0.21, 9.038, 24.927], [5.107, 10.066, 14.108], [7.23, 0.178, 19.955], [7.204, 9.041, 24.927], [0.079, 6.155, 20.678], [1.974, 4.426, 23.097], [0.215, 6.597, 24.345], [7.24, 3.482, 21.618], [7.23, 5.412, 22.598], [1.91, 1.529, 19.966], [0.247, 8.729, 20.785], [3.001, 5.187, 13.376], [5.463, 9.521, 23.066], [2.818, 4.096, 15.185], [7.261, 3.663, 17.525], [2.102, 2.299, 17.809], [8.926, 7.781, 20.448], [5.474, 2.546, 21.998], [1.961, 7.851, 24.207], [9.196, 6.83, 15.362], [1.88, 6.5, 18.882], [0.205, 0.91, 21.761], [8.967, 6.945, 22.4], [8.958, 9.515, 23.081], [2.051, 7.705, 20.463], [7.962, 4.402, 14.816], [1.59, 6.34, 13.04], [10.302, 5.426, 17.333], [8.698, 2.742, 18.452], [3.795, 1.206, 18.108], [5.38, 1.431, 14.529], [6.023, 4.541, 13.015], [7.916, 8.869, 16.901], [8.777, 4.391, 19.387], [2.584, 5.775, 16.477], [0.979, 9.793, 16.068], [4.061, 2.648, 14.34], [2.813, 0.562, 12.584], [2.59, 7.963, 12.601], [5.357, 4.304, 19.044], [8.996, 9.737, 19.269], [0.96, 7.543, 14.394], [9.868, 9.933, 15.308], [0.784, 8.165, 16.938], [3.519, 9.497, 13.157], [0.713, 6.384, 16.036], [3.898, 3.66, 17.069], [7.082, 6.15, 20.628], [3.802, 8.716, 20.896], [9.166, 8.481, 12.971]]}, "structure_after_r2SCAN": {"cell_angstrom": [10.5, 10.5, 30.0], "elements": "Si O Si O O O O Si Si Si O Si Si O O O O O Si O O O Si Si O O Si O O Si Si O Si O O O O O Si O O Si O O O O O Si Si O O O O Si Si O O O O O O Si Si O O O O Si O Si O O O Hf Hf O Hf Hf O Hf Hf O O O O O O O O O Hf Hf Hf O O O O O O O Hf Hf Hf Hf O O O O Hf O O O Hf O O Hf O O O O O Hf O O O O O Hf O O O O Hf O Hf Hf Hf Hf O O O O O Hf O Nb O Nb O Nb O Ba O O Nb O O O O O O O O Nb Nb O O O Ba", "tags": "1111100100001101100111010101011000010011100001010010110000011100101110112221112112112111112221111212111212121111121222121121221211121111121112211111111111111111111111111", "positions_angstrom": [[7.424, 6.928, 9.834], [6.815, 6.453, 13.726], [7.4, 5.683, 15.108], [4.188, 9.285, 11.47], [7.035, 0.808, 9.468], [4.228, 0.771, 6.02], [3.615, 0.023, 8.375], [10.321, 6.23, 10.196], [8.544, 1.323, 6.136], [1.654, 8.799, 6.64], [7.317, 7.693, 6.117], [6.32, 3.353, 6.172], [6.991, 3.463, 13.323], [7.219, 3.393, 9.921], [10.498, 6.438, 8.561], [7.055, 5.89, 11.064], [9.535, 4.78, 10.234], [3.289, 8.769, 6.471], [4.272, 9.977, 6.99], [6.358, 8.154, 10.173], [1.926, 0.669, 10.109], [8.24, 3.644, 12.34], [1.027, 1.058, 5.852], [6.268, 2.27, 9.221], [3.034, 5.487, 8.037], [4.711, 2.453, 9.813], [7.544, 6.204, 6.76], [6.388, 1.971, 13.523], [8.376, 9.32, 8.0], [3.365, 3.36, 10.146], [8.595, 3.599, 10.752], [3.107, 3.1, 7.146], [0.102, 6.146, 6.982], [7.594, 2.522, 5.588], [7.888, 10.376, 5.72], [0.562, 0.976, 12.189], [9.104, 5.886, 6.453], [1.35, 9.315, 8.182], [2.005, 1.317, 11.579], [9.624, 10.398, 10.054], [4.92, 6.942, 12.048], [2.081, 4.222, 7.682], [1.308, 1.248, 7.457], [0.946, 4.78, 6.674], [2.177, 1.953, 5.073], [1.551, 6.196, 10.353], [8.712, 1.345, 7.781], [4.83, 7.989, 10.775], [7.343, 9.203, 6.72], [6.665, 4.953, 6.18], [10.355, 6.456, 11.975], [1.139, 9.95, 5.593], [1.451, 3.57, 18.847], [2.984, 6.029, 9.592], [8.544, 0.18, 8.904], [5.803, 9.532, 7.112], [6.145, 2.661, 7.651], [0.892, 7.412, 6.332], [7.179, 6.339, 8.339], [9.505, 2.29, 10.641], [1.991, 3.518, 9.188], [9.603, 0.879, 11.416], [2.012, 0.276, 8.568], [4.918, 3.121, 5.335], [8.948, 7.353, 10.197], [10.025, 1.533, 5.491], [2.627, 2.784, 11.479], [6.069, 5.872, 12.359], [3.846, 4.886, 10.398], [3.613, 2.255, 5.846], [3.854, 7.396, 9.638], [8.533, 0.302, 12.391], [1.168, 9.099, 22.89], [8.174, 7.428, 24.02], [-0.565, 4.991, 22.412], [1.355, 9.092, 19.177], [8.191, 2.131, 21.855], [6.332, 5.174, 18.34], [8.184, 4.002, 22.917], [2.957, 4.983, 18.358], [4.748, 7.332, 20.258], [6.425, 6.183, 24.148], [4.783, 9.241, 19.123], [4.78, 1.275, 19.833], [4.672, 1.036, 23.594], [4.988, 1.326, 15.963], [0.285, 0.082, 17.341], [2.877, 5.686, 20.411], [7.74, 6.701, 18.524], [6.615, 0.838, 17.948], [2.915, -0.3, 23.427], [6.416, -0.3, 23.439], [4.672, 7.436, 24.014], [1.082, 2.417, 15.718], [2.926, 3.042, 21.408], [6.465, 0.567, 21.646], [6.399, 5.898, 16.363], [2.927, 8.622, 24.73], [8.111, 1.366, 19.898], [8.175, 1.032, 23.61], [-0.347, -0.387, 19.596], [-0.358, 4.423, 19.034], [3.024, -0.301, 19.674], [2.935, 4.995, 22.41], [0.416, 5.047, 14.693], [1.174, 1.036, 23.592], [-0.525, 3.14, 21.171], [1.163, 6.529, 22.213], [4.729, 2.133, 17.871], [2.942, 0.506, 21.573], [6.469, 8.41, 20.745], [-0.737, 2.414, 17.947], [1.199, 2.045, 21.725], [4.685, 4.008, 22.907], [1.93, 9.787, 14.678], [-0.586, -0.302, 23.437], [4.665, 6.528, 22.208], [2.924, 6.181, 24.151], [4.577, 6.404, 18.445], [-0.58, 8.618, 24.739], [4.752, 9.741, 14.216], [6.445, -0.212, 19.766], [6.414, 8.621, 24.739], [-0.659, 5.755, 20.505], [1.184, 4.006, 22.909], [-0.575, 6.177, 24.157], [6.447, 3.07, 21.447], [6.44, 4.992, 22.41], [1.152, 1.103, 19.79], [-0.498, 8.335, 20.616], [2.526, 5.022, 13.374], [4.673, 9.101, 22.878], [2.214, 3.898, 15.138], [6.52, 3.29, 17.338], [1.346, 1.896, 17.588], [8.171, 7.404, 20.296], [4.688, 2.126, 21.815], [1.171, 7.431, 24.019], [8.744, 6.546, 15.372], [1.035, 6.117, 18.611], [-0.596, 0.495, 21.56], [8.177, 6.525, 22.212], [8.168, 9.095, 22.893], [1.269, 7.283, 20.26], [7.476, 4.104, 14.735], [1.191, 6.271, 13.286], [9.625, 4.952, 17.197], [7.929, 2.328, 18.24], [3.058, 0.824, 17.922], [4.742, 1.338, 14.199], [5.738, 4.341, 12.731], [7.392, 8.518, 16.71], [8.025, 3.964, 19.21], [2.116, 5.569, 16.449], [0.385, 9.42, 15.773], [3.646, 2.749, 14.219], [3.038, 0.667, 12.696], [2.392, 7.732, 12.889], [4.663, 3.898, 18.918], [8.242, 9.367, 19.123], [0.619, 7.515, 14.728], [9.303, 9.693, 15.045], [-0.123, 7.99, 17.025], [3.256, 9.345, 13.224], [0.174, 6.214, 16.328], [3.219, 3.329, 16.958], [6.331, 5.765, 20.458], [3.024, 8.292, 20.711], [8.618, 8.417, 12.755]]}, "run_times": ["melt and quench of 2 cells with the learned potential PET-MAD, 64 runs (169 atoms): 2,236 to 5,344 s each on 4 vCPUs (AMD EPYC, Intel Xeon).", "r²SCAN relaxation, 127 runs (169 atoms): 127 to 1,087 s each on 16 vCPUs (AMD EPYC, Intel Xeon).", "HSE06 single point, 4 runs (169 atoms): 777 to 958 s each on 16 vCPUs (Intel Xeon)."]}